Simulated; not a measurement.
{"formula": "Ca4Ni3In16", "space_group": "P4/mmm", "property": "orbital make-up of the electronic states", "method": {"name": "r²SCAN, with Löwdin's projections of the states", "program": "our DFT code", "known_error": "In our tests on 61 crystals, our DFT code and VASP agreed within 0.05 eV on a centre and 1 point on a share nine times in ten, but another choice of orbitals often changes a share by 10 to 60% of itself, and typically moves a centre by 0.1 eV, or by 0.3 for an early metal's d and 0.7 for a metal's p."}, "notes": ["Our DFT code projects the states on free atoms' orbitals, made orthogonal by Löwdin's method, and our own script averages over energy, so counts and shares are approximate.", "A shell's centre is the mean energy of the middle 80% of its filled states, over all its element's atoms, and its marks are the means around their 10% and 90% points. Its count includes its share of the bonds, so a formally empty shell has one too.", "Energies are from the Fermi level, and states are counted down to −12 eV, or −17 for In 5s and In 5p. A shell may have gaps between its marks, so its centre is a mean and needn't be a level. Weight in a distant band can pull a mark far out, and the centre too.", "Densities of states are of both spins, and are converged to about 5%, except beside narrow peaks and in dips. Those at the Fermi level are averaged over about 0.1 eV, so beside a steep edge they take in its tail.", "The rest of the states lies in shells that aren't named, such as most elements' outer s, or in no orbital, as between the atoms. Most metals' empty p shells aren't projected on, so their neighbours' counts and shares take in part of that weight.", "The empty d shell of Ca is projected on for the shares, and not for the counts.", "The d shell of Ca is wide enough to take in part of the neighbours' states, so its weight at the Fermi level can be too high.", "These states are calculated without spin–orbit coupling, which would split In 5p."], "structure": {"cell": {"a": 6.6, "c": 12.172}, "sites": [["Ca", "4i", 0, 0.5, 0.193], ["Ni", "1a", 0, 0, 0], ["Ni", "2e", 0, 0.5, 0.5], ["In", "2g", 0, 0, 0.212], ["In", "2h", 0.5, 0.5, 0.2003], ["In", "4j", 0.2729, 0.2729, 0], ["In", "8r", 0.2504, 0.2504, 0.3809]], "relaxed_in": "r²SCAN", "starting_structure": "a calculated one from the Alexandria database"}, "values": {"filled_shells": {"Ni 3d": {"electrons_per_atom": 8.9, "centre_eV": -1.93, "lower_mark_eV": -2.9, "upper_mark_eV": -1.2}, "In 5s": {"electrons_per_atom": 1.2, "centre_eV": -5.56, "lower_mark_eV": -8.6, "upper_mark_eV": -2.0}, "In 5p": {"electrons_per_atom": 2.2, "centre_eV": -3.06, "lower_mark_eV": -7.2, "upper_mark_eV": -0.7}}, "states_at_the_fermi_level_per_eV_per_atom": 0.38, "mean_states_per_eV_per_atom_in_ranges_from_the_fermi_level": {"−1.5 to 0 eV": 0.54, "−0.3 to 0 eV": 0.36, "0 to 0.3 eV": 0.36, "0 to 1.5 eV": 0.39}, "shares_at_the_fermi_level_percent": {"In 5p": 53, "Ca 3d": 16, "Ni 3d": 14, "In 5s": 13, "the rest": 4}, "states_at_the_fermi_level_per_eV_per_atom_of_its_element": {"Ca 3d": 0.36, "Ni 3d": 0.4, "In 5s": 0.074, "In 5p": 0.29}}, "ground_state": {"method": "r²SCAN", "program": "our DFT code", "energy_above_hull_meV_per_atom": 34, "magnetic_order": "none"}, "notes_on_the_results": {"notes": ["Within 1.5 eV of the Fermi level the density of states, per eV and atom and averaged over about 0.1 eV, is highest (1.11) at the lower end of that range. Within 1.5 eV of the Fermi level it is lowest (0.34) at +0.25 eV."]}, "run_times": {"this_property": ["Our DFT code, r²SCAN single point with density of states, 2 runs (23 atoms, 108 k-points, 600-point k-mesh for the density of states): 2.2 to 3.0 min each on 16 vCPUs (Intel Xeon).", "Of these, the runs added for the analysis of the shells (methods run: r²SCAN) used 35 vCPU-minutes.", "Of these, the runs added for the analysis of the Fermi level (methods run: r²SCAN) used 47 vCPU-minutes.", "A calculation may also rest on runs that weren't added for it."]}}